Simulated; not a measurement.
{"formula": "TmAgP2Se6", "space_group": "P-31c", "property": "band gap under pressure", "method": {"name": "r²SCAN+rVV10, from cells of slightly less and more volume with the shape and atoms relaxed, at 0 K", "program": "our DFT code", "known_error": "In our tests of r²SCAN on nine mostly stiff crystals without moments, the gap's dE/d ln V was on average 1.0 eV from the measured one and its dE/dP 7 meV per GPa, though a soft crystal's error per GPa can be many times that; none of those tests used our PAW files with 4f in the core."}, "notes": ["Its molecules, chains or layers are only weakly bound to one another, so the modulus, and any slope per GPa, is rough.", "With 4f held in the core, the band edges are those of the other electrons, and the real crystal may have a 4f level between them.", "The remaining notes are on the crystal's structure and ground state.", "Tm is calculated as trivalent, with its 4f electrons held in the core, so their moment and levels are left out. Its PAW file is pslibrary's, regenerated with an added f projector that was set by agreement with VASP.", "Tm's empty 4f level may really lie below the conduction band, and narrow the gap.", "r²SCAN+rVV10 puts Cu's and Ag's filled d levels too high, so such a compound's gap is typically 0.6 to 1.1 eV too narrow, and can close."], "values": {"gap_slope_with_pressure_meV_per_GPa": -74.2, "gap_slope_with_log_volume_eV": 1.76, "least_direct_gap_slope_with_log_volume_eV": 1.2, "hydrostatic_bulk_modulus_GPa": 23.8}, "structure": {"cell": {"a": 6.555, "c": 13.473}, "sites": [["Ag", "2c", "1/3", "2/3", 0.25], ["Tm", "2a", 0, 0, 0.25], ["P", "4f", "1/3", "2/3", 0.6663], ["Se", "12i", 0.02, 0.3423, 0.6177]], "relaxed_in": "r²SCAN+rVV10", "starting_structure": "a calculated one from the Materials Project"}, "ground_state": {"method": "r²SCAN+rVV10", "program": "our DFT code", "energy_above_hull_meV_per_atom": 0, "band_gap_eV": 1.91, "magnetic_order_without_4f_moments": "none"}, "notes_on_the_results": {"notes": ["With 2% less and more volume (steps of 0.02 in ln V), and the shape and atoms relaxed, the pressure changes by +0.52 and −0.43 GPa, which is a bulk modulus of 23.8 GPa. Each 1% of volume changes a by 0.16% and c by 0.67%.", "The r²SCAN+rVV10 gap changes by −36 meV when squeezed and by +34 meV when stretched, so dE/d ln V is 1.76 eV and dE/dP is −74.2 meV per GPa.", "The least direct gap changes by −25 meV when squeezed and by +24 meV when stretched, so its dE/d ln V is 1.20 eV and its dE/dP is −50.7 meV per GPa."]}, "run_times": {"this_property": ["Our DFT code, r²SCAN+rVV10 relaxation in a fixed cell, 7 runs (20 atoms, 108 k-points): from 13 s (1 step) to 35 s (5 steps) on 16 vCPUs (AMD EPYC), summing to 2.6 min.", "Our DFT code, r²SCAN+rVV10 single point with band energies, 3 runs (20 atoms, 32 k-points, bands at 23 k-points): 10 to 16 s each on 16 vCPUs (AMD EPYC), summing to 37 s.", "Together these used 52 vCPU-minutes."]}}